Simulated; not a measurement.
{"formula": "Sr2Sb2Se5", "space_group": "Ima2", "property": "effective masses", "method": {"name": "r²SCAN+rVV10 without spin–orbit coupling or phonons, as the bare bands' conductivity masses, averaged over each edge's carriers at 300 K", "program": "The DFT code and BoltzTraP2 26.3.1", "known_error": "In our tests against HSE06 with spin–orbit coupling, r²SCAN's mean masses were 8% off for the electrons of 12 semiconductors and 13% off for the holes of nine, which were mostly too light."}, "notes": ["A carrier's mass is the harmonic mean over directions.", "The distance to the next band is the least at one k-point, among the states within 0.1 eV of the edge.", "Spin–orbit coupling on its heavy atoms can change the masses markedly.", "Coordinates of k are in the reciprocal axes of the conventional cell."], "caution": "The crystal's structure or ground state is in some doubt; see the notes after the results.", "values": {"electron_mass_mₑ": 0.17, "electron_masses_by_direction_mₑ": {"along b": 0.093, "along c": 0.14, "along a": 4.1}, "electron_density_of_states_mass_mₑ": 0.33, "effective_density_of_conduction_states_at_300_K_per_cm3": 4.7e+18, "conduction_bottom_at": "zone-boundary point k = (1, 0, 0)", "distance_to_the_next_conduction_band_eV": 0.32, "hole_mass_mₑ": 0.13, "hole_masses_by_direction_mₑ": {"along b": 0.083, "along c": 0.16, "along a": 0.21}, "hole_density_of_states_mass_mₑ": 0.13, "effective_density_of_valence_states_at_300_K_per_cm3": 1.1e+18, "valence_top_at": "Γ", "distance_to_the_next_valence_band_eV": 0.71}, "structure": {"cell": {"a": 18.283, "b": 7.766, "c": 7.88}, "sites": [["Sr", "8c", 0.1104, 0.0041, 0], ["Sb", "4a", 0, 0, 0.4782], ["Sb", "4b", 0.25, 0.5045, 0.0569], ["Se", "4b", 0.25, 0.695, 0.4264], ["Se", "8c", 0.0295, 0.7288, 0.2125], ["Se", "8c", 0.1456, 0.1291, 0.3746]], "relaxed_in": "r²SCAN+rVV10", "starting_structure": "a calculated one from the Alexandria database"}, "ground_state": {"method": "r²SCAN+rVV10", "program": "dft", "energy_above_hull_meV_per_atom": 122, "magnetic_order": "none"}, "notes_on_the_results": {"notes": ["The remaining notes are on the crystal's structure and ground state.", "In r²SCAN+rVV10, a gap as narrow as this crystal's is often half the real one, or less."]}, "run_times": {"this_property": ["r²SCAN+rVV10 single point with band energies, 6 runs (18 atoms, 48 k-points): from 32 s (bands at 108 k-points) to 3.8 min (bands at 320 k-points) on 16 vCPUs, summing to 11 min.", "BoltzTraP2, band interpolation and Boltzmann transport (18 atoms, 3 bands, 612 irreducible k-points): 10 s on 4 vCPUs (Intel Xeon).", "Together these used 3.0 vCPU-hours."]}}